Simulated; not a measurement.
{"formula": "Cu5ScS4", "space_group": "Immm", "property": "phonon spectrum", "method": {"name": "harmonic phonons by finite displacements in r²SCAN", "program": "Our DFT code for the forces and phonopy 4.13 for the interpolation, with our own scripts for the force constants and sums", "known_error": "In our tests of r²SCAN, 11 of 136 crystals with a measured structure had an imaginary mode, and in 7 crystals whose lowest mode was at 20i to 73i cm⁻¹, VASP's lay within 9 cm⁻¹ of it."}, "notes": ["The force constants are from frozen waves at 5 distinct wavevectors, on a superlattice that is at least 7 Å across.", "The LO–TO splitting is from Born charges and ε∞ found by perturbation theory in our DFT code with r²SCAN.", "The zone's boundary is listed only where a wave doubles the cell.", "The dispersion's lines are in the reciprocal axes of the conventional cell, and run from Γ up to the wave that doubles the primitive cell. A point with * is interpolated, which is least sure for the lowest branches, and can make a real mode imaginary. At ζ = 0 the longitudinal modes have their shift for that direction. On a superlattice under 10 Å across, a low mode with * can be off by half or more, as one was in our test of HfVGe.", "A negative frequency is an imaginary one.", "Wavevectors q are in the reciprocal axes of the conventional cell.", "The remaining notes are on the crystal's structure and ground state.", "r²SCAN puts Cu's and Ag's filled d levels too high, so such a compound's gap is typically 0.6 to 1.1 eV too narrow, and can close."], "caution": "Some of these results are doubtful; see the notes after them.", "structure": {"cell": {"a": 3.73, "b": 6.817, "c": 12.391}, "sites": [["Cu", "2a", 0, 0, 0], ["Cu", "8l", 0, 0.2122, 0.3185], ["Sc", "2d", 0.5, 0, 0.5], ["S", "4h", 0, 0.2693, 0.5], ["S", "4j", 0.5, 0, 0.2846]], "relaxed_in": "r²SCAN", "starting_structure": "a calculated one from the Alexandria database"}, "values": {"has_imaginary_modes": true, "most_imaginary_frequency_cm-1": -113, "most_imaginary_at": "q = (0, 1/2, 1/2)", "highest_frequency_cm-1": 337, "optical_frequencies_at_gamma_cm-1": [-26, 35, 57, 67, 67, 81, 84, 95, 99, 108, 111, 113, 123, 135, 140, 157, 160, 192, 214, 244, 248, 249, 257, 294, 323, 328, 337], "frequencies_at_zone_boundary_cm-1": {"q = (0, 1/2, 1/2)": [-113, 35, 45, 47, 52, 60, 66, 76, 87, 87, 88, 104, 117, 117, 126, 143, 144, 152, 176, 184, 219, 225, 226, 229, 259, 284, 305, 318, 331, 333], "q = (1/2, 0, 1/2)": [-48, 52, 53, 57, 58, 62, 76, 78, 82, 94, 99, 106, 116, 123, 128, 143, 161, 172, 210, 229, 230, 242, 285, 292, 294, 297, 302, 310, 322, 327], "q = (1/2, 1/2, 0)": [12, 19, 37, 57, 58, 70, 71, 72, 81, 106, 108, 109, 122, 123, 126, 148, 155, 160, 225, 226, 227, 261, 263, 276, 280, 298, 303, 318, 319, 326], "q = (0, 0, 1)": [21, 22, 31, 34, 58, 65, 76, 76, 76, 88, 92, 111, 111, 121, 122, 131, 131, 153, 155, 161, 183, 242, 245, 248, 253, 261, 318, 319, 325, 327]}, "dispersion_cm-1": {"(ζ, 0, 0)": {"ζ = 0": [-21, 0, 0, 0, 35, 57, 67, 67, 81, 84, 95, 99, 109, 111, 113, 123, 135, 140, 157, 189, 214, 244, 248, 249, 257, 263, 294, 323, 328, 337], "ζ = 1/2*": [-47, 51, 58, 58, 59, 61, 74, 76, 80, 98, 100, 105, 116, 122, 124, 149, 158, 172, 210, 228, 231, 242, 287, 290, 293, 298, 301, 310, 322, 327], "ζ = 1": [21, 22, 31, 34, 58, 65, 76, 76, 76, 88, 92, 111, 111, 121, 122, 131, 131, 153, 155, 161, 183, 242, 245, 248, 253, 261, 318, 319, 325, 327]}, "(0, ζ, 0)": {"ζ = 0": [-26, 0, 0, 0, 36, 57, 67, 67, 81, 94, 95, 99, 108, 111, 113, 123, 135, 140, 157, 160, 192, 214, 244, 249, 252, 294, 299, 323, 328, 337], "ζ = 1/2*": [-113, 32, 47, 51, 52, 59, 66, 76, 78, 87, 94, 106, 116, 118, 123, 143, 146, 152, 175, 184, 219, 225, 228, 229, 258, 284, 305, 318, 331, 333], "ζ = 1": [21, 22, 31, 34, 58, 65, 76, 76, 76, 88, 92, 111, 111, 121, 122, 131, 131, 153, 155, 161, 183, 242, 245, 248, 253, 261, 318, 319, 325, 327]}, "(0, 0, ζ)": {"ζ = 0": [-26, 0, 0, 0, 35, 57, 67, 69, 81, 84, 99, 106, 108, 111, 113, 123, 135, 141, 157, 160, 192, 244, 248, 249, 257, 275, 294, 323, 330, 337], "ζ = 1/2*": [-12, 21, 24, 34, 59, 61, 62, 70, 83, 90, 96, 96, 109, 113, 117, 134, 138, 142, 154, 161, 188, 247, 247, 249, 251, 268, 305, 321, 328, 334], "ζ = 1": [21, 22, 31, 34, 58, 65, 76, 76, 76, 88, 92, 111, 111, 121, 122, 131, 131, 153, 155, 161, 183, 242, 245, 248, 253, 261, 318, 319, 325, 327]}}, "density_of_states": {"bin_width_cm-1": 20, "percent_of_modes": [1, 4, 9, 12, 8, 8, 8, 7, 3, 2, 3, 7, 5, 5, 4, 7, 6], "percent_imaginary": 1.7}, "mean_frequency_cm-1": null, "zero_point_energy_meV_per_atom": null, "vibrational_entropy_J_per_K_mol_atoms": null, "isochoric_heat_capacity_J_per_K_mol_atoms": null}, "ground_state": {"method": "r²SCAN", "program": "our DFT code", "energy_above_hull_meV_per_atom": 97, "magnetic_order": "none"}, "notes_on_the_results": {"notes": ["There are imaginary modes at 3 of the 5 wavevectors that were calculated. The lowest calculated mode is 113i cm⁻¹ at q = (0, 1/2, 1/2). It has 88% of its kinetic energy on S and 11% on Sc, and moves the atoms mostly along a. S moves furthest. So the crystal would distort at 0 K, unless zero-point motion prevents it. Heat can make such a structure stable, which harmonic phonons can't show.", "The optical frequencies at Γ are without the shift of the longitudinal modes, which takes none above the highest.", "The sums over the modes don't count as values, since they need every mode to be real. With every imaginary mode, which is 1.7% of all, taken as a real one of the same size, the sums over the zone give a mean frequency of 161 cm⁻¹, a zero-point energy of 29.9 meV per atom, and at 298 K an entropy of 37.6 and a heat capacity of 23.4 J/(K·mol of atoms)."]}, "run_times": {"this_property": ["Our DFT code, r²SCAN single point (10 atoms, 384 k-points): 20 s on 4 vCPUs (AMD EPYC).", "Our DFT code, r²SCAN single point, 47 runs: from 15 s (10 atoms, 384 k-points) to 47 s (20 atoms, 192 k-points) on 16 vCPUs, summing to 24 min.", "Our DFT code, r²SCAN DFPT permittivity and Born charges with their ground state (10 atoms, 240 k-points, further k-points of its own for the field's response): 55 s on 16 vCPUs (AMD EPYC).", "phonopy, phonon spectrum and thermal properties from given force constants (10 atoms): 3 s on 4 vCPUs (Intel Xeon).", "phonopy, phonon density of states from given force constants (10 atoms): 4 s on 4 vCPUs (AMD EPYC).", "phonopy, phonon dispersion from given force constants (10 atoms): 2 s on 4 vCPUs (AMD EPYC).", "Together these used 6.8 vCPU-hours."]}}